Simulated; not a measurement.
{"material": "Li(110) on V-ended V₂AlC(0001) (211 MAX structure)", "family": "metal films on conducting carbides and nitrides", "design": {"metal": "Li(110)", "substrate": "V2AlC(0001):V"}, "interface": "Li(110) on V-ended V₂AlC(0001) (211 MAX structure)", "metal_structure": "bcc", "model": "A clean film on a clean face, at 0 K. It is strained to a common cell with at least six of its atoms to a layer, and never to a smaller one or a multiple of that, even where the two lattices match, so it usually meets the face at many different sites. The work of adhesion is the work to part them, or twice the metal's surface energy if that is less. The contact angle follows from it by the Young–Dupré equation.", "method": "r²SCAN+rVV10 with PAW at 450 eV, in the DFT code. The learned potential PET-MAD searched for the face's reconstruction and the film's placing, and DFT relaxed the lowest that it found, with the ceramic's lower half held and the film's outer layers rigid. There is no dipole correction. Each material's crystal and surface energy, and an insulator's band edges, were calculated once beforehand, and aren't among this design's timed runs.", "check_against_measurements": {"summary": "The work of adhesion was compared with published wetting, mostly read at second hand (Samsonov 1980, Xiao 1996, Nicholas 1998, Frage 2002, and others). Nearly all is of liquid drops, whose works were divided by 0.78, the median ratio of the liquids' measured tensions to the calculated surface energies. Only six pairs on these crystals were scored, too few for a verdict. Changes between Ag, Cu, Co and Ni on TiN were 0.89 J/m² off, against 1.68 for predicting none. The one change of substrate was 2.7 J/m² off, against a single doubtful angle for Co on ZrN, so the least change is supported only for a change of metal. On TiN and TiC, Ag, Cu, Co and Sn came out 0.5 to 1.2 J/m² too high. Pairs that reacted in the laboratory or were disputed were left out, though some are allowed here, such as Co on TiC. The angle was not scored, and the height is unchecked. Those six are all on the rock salt structure. Two that were found later, Cu on Mo₂C and Ag on Ti₂SnC, were missed by 0.1 and 0.2 J/m². The second was calculated to wet fully, so its value is just twice silver's surface energy. The other structures are unchecked, as are films of Sb, Bi and compounds.", "properties": {"work of adhesion": {"bar": "missed, with an error in a change of 1.30 J/m² where at most 0.45 was allowed, on 4 independent changes where 8 were needed", "least_change_taken_as_resolved": "1.5 J/m²"}}}, "warnings": ["This face's ending names its highest atoms, or an ionic crystal's highest cation, which needn't make up its whole outer plane."], "work_of_adhesion_J_per_m2": 1.1, "work_to_part_J_per_m2": 2.23, "work_to_part_before_sides_relax_J_per_m2": 2.29, "work_to_part_by_PET_MAD_J_per_m2": 2.27, "given_back_as_sides_relax_J_per_m2": {"film": 0.03, "ceramic": 0.03}, "contact_angle_degrees": 0, "metal_surface_energy_J_per_m2": 0.55, "ceramic_surface_energy_mean_of_both_faces_J_per_m2": 2.72, "first_layer_above_highest_ceramic_atom_angstrom": 2.43, "first_layer_to_nearest_ceramic_atom": {"Li–Al": {"least_angstrom": 6.96, "mean_angstrom": 6.98, "film_atoms": 10, "film_atoms_near_the_least": 10, "near_means_within_angstrom": 0.35}, "Li–V": {"least_angstrom": 2.83, "mean_angstrom": 2.85, "film_atoms": 10, "film_atoms_near_the_least": 10, "near_means_within_angstrom": 0.35}, "Li–C": {"least_angstrom": 3.55, "mean_angstrom": 3.68, "film_atoms": 10, "film_atoms_near_the_least": 10, "near_means_within_angstrom": 0.35}}, "in_the_top_angstrom_of_a_cell_of_the_bare_face": "1 V", "area_angstrom2": 86.2, "film_principal_strains": [0.0153, -0.0052], "angle_as_laid_between_film_shortest_in_plane_bond_and_face_shortest_repeat_degrees": 4.7, "k_mesh": [5, 2, 1], "crystals": ["V₂AlC is indexed in P63/mmc, with a = 2.880 Å, c = 13.098 Å, as DFT relaxed it. It started from the Materials Project's entry mp-1025497, which PET-MAD relaxed first."], "structure_relaxed_by_PET_MAD": {"cell_angstrom": [[-0.0, 4.988, 0.0], [-17.28, 0.0, 0.0], [0.0, 0.0, 31.916]], "elements": ["Al", "Al", "Al", "Al", "Al", "Al", "Al", "Al", "Al", "Al", "Al", "Al", "V", "V", "V", "V", "V", "V", "V", "V", "V", "V", "V", "V", "C", "C", "C", "C", "C", "C", "C", "C", "C", "C", "C", "C", "V", "V", "V", "V", "V", "V", "V", "V", "V", "V", "V", "V", "Al", "Al", "Al", "Al", "Al", "Al", "Al", "Al", "Al", "Al", "Al", "Al", "V", "V", "V", "V", "V", "V", "V", "V", "V", "V", "V", "V", "C", "C", "C", "C", "C", "C", "C", "C", "C", "C", "C", "C", "V", "V", "V", "V", "V", "V", "V", "V", "V", "V", "V", "V", "Li", "Li", "Li", "Li", "Li", "Li", "Li", "Li", "Li", "Li", "Li", "Li", "Li", "Li", "Li", "Li", "Li", "Li", "Li", "Li", "Li", "Li", "Li", "Li", "Li", "Li", "Li", "Li", "Li", "Li", "Li", "Li", "Li", "Li", "Li", "Li", "Li", "Li", "Li", "Li"], "positions_angstrom": [[-14.399, 1.662, 5.5], [-15.839, 4.156, 5.5], [-11.519, 1.662, 5.5], [-12.959, 4.156, 5.5], [-8.639, 1.662, 5.5], [-10.079, 4.156, 5.5], [-5.759, 1.662, 5.5], [-7.199, 4.156, 5.5], [-2.879, 1.662, 5.5], [-4.319, 4.156, 5.5], [-17.279, 1.662, 5.5], [-1.439, 4.156, 5.5], [-12.96, 0.832, 7.651], [-14.4, 3.326, 7.651], [-10.08, 0.832, 7.651], [-11.52, 3.326, 7.651], [-7.2, 0.832, 7.651], [-8.64, 3.326, 7.651], [-4.32, 0.832, 7.651], [-5.76, 3.326, 7.651], [-1.44, 0.832, 7.651], [-2.88, 3.326, 7.651], [-15.84, 0.832, 7.651], [-0.0, 3.326, 7.651], [-14.4, 4.988, 8.779], [-15.84, 2.494, 8.779], [-11.52, 4.988, 8.779], [-12.96, 2.494, 8.779], [-8.64, 4.988, 8.779], [-10.08, 2.494, 8.779], [-5.76, 4.988, 8.779], [-7.2, 2.494, 8.779], [-2.88, 4.988, 8.779], [-4.32, 2.494, 8.779], [-0.0, 4.988, 8.779], [-1.44, 2.494, 8.779], [-14.4, 1.663, 9.905], [-15.84, 4.157, 9.905], [-11.52, 1.663, 9.905], [-12.96, 4.157, 9.905], [-8.64, 1.663, 9.905], [-10.08, 4.157, 9.905], [-5.76, 1.663, 9.905], [-7.2, 4.157, 9.905], [-2.88, 1.663, 9.905], [-4.32, 4.157, 9.905], [0.0, 1.663, 9.905], [-1.44, 4.157, 9.905], [-12.957, 0.824, 12.069], [-14.4, 3.315, 12.067], [-10.074, 0.832, 12.077], [-11.515, 3.322, 12.073], [-7.2, 0.836, 12.085], [-8.636, 3.329, 12.082], [-4.328, 0.835, 12.081], [-5.765, 3.33, 12.084], [-1.448, 0.828, 12.072], [-2.889, 3.326, 12.076], [-15.842, 0.82, 12.067], [-0.005, 3.318, 12.068], [-14.4, 1.634, 14.247], [-15.84, 4.127, 14.247], [-11.513, 1.654, 14.26], [-12.958, 4.136, 14.252], [-8.632, 1.676, 14.286], [-10.071, 4.161, 14.273], [-5.764, 1.681, 14.293], [-7.197, 4.176, 14.295], [-2.889, 1.664, 14.269], [-4.329, 4.169, 14.283], [-0.001, 1.64, 14.249], [-1.446, 4.146, 14.256], [-14.401, 4.946, 15.371], [-15.84, 2.451, 15.371], [-11.522, 4.976, 15.384], [-12.961, 2.464, 15.373], [-8.642, 5.01, 15.421], [-10.082, 2.501, 15.402], [-5.759, 5.016, 15.431], [-7.2, 2.522, 15.433], [-2.879, 4.992, 15.397], [-4.318, 2.514, 15.416], [0.0, 4.956, 15.371], [-1.44, 2.479, 15.379], [-12.976, 0.794, 16.457], [-14.407, 3.267, 16.46], [-10.103, 0.843, 16.481], [-11.54, 3.314, 16.466], [-7.206, 0.866, 16.511], [-8.657, 3.354, 16.499], [-4.301, 0.858, 16.495], [-5.751, 3.36, 16.508], [-1.422, 0.816, 16.462], [-2.859, 3.334, 16.476], [-15.838, 0.771, 16.46], [0.01, 3.282, 16.456], [-4.004, -0.664, 18.89], [-5.641, 1.795, 18.899], [-7.291, -0.702, 18.9], [-8.934, 1.824, 18.891], [-10.593, -0.607, 18.899], [-12.451, 2.054, 18.894], [-14.204, -0.362, 18.879], [-15.978, 2.136, 18.879], [-17.722, -0.417, 18.893], [-2.306, 1.912, 18.903], [-2.204, -0.262, 21.474], [-3.928, 2.23, 21.517], [-5.614, -0.267, 21.513], [-7.307, 2.227, 21.511], [-8.992, -0.262, 21.521], [-10.709, 2.235, 21.484], [-12.451, -0.244, 21.465], [-14.218, 2.265, 21.472], [-15.97, -0.229, 21.471], [-17.737, 2.249, 21.466], [-3.858, -0.078, 23.959], [-5.586, 2.416, 23.959], [-7.314, -0.078, 23.959], [-9.042, 2.416, 23.959], [-10.77, -0.078, 23.959], [-12.498, 2.416, 23.959], [-14.226, -0.078, 23.959], [-15.954, 2.416, 23.959], [-17.682, -0.078, 23.959], [-2.13, 2.416, 23.959], [-2.13, -0.078, 26.416], [-3.858, 2.416, 26.416], [-5.586, -0.078, 26.416], [-7.314, 2.416, 26.416], [-9.042, -0.078, 26.416], [-10.77, 2.416, 26.416], [-12.498, -0.078, 26.416], [-14.226, 2.416, 26.416], [-15.954, -0.078, 26.416], [-17.682, 2.416, 26.416]]}, "structure_relaxed_by_DFT": {"cell_angstrom": [[-0.0, 4.988, 0.0], [-17.28, 0.0, 0.0], [0.0, 0.0, 31.916]], "elements": ["Al", "Al", "Al", "Al", "Al", "Al", "Al", "Al", "Al", "Al", "Al", "Al", "V", "V", "V", "V", "V", "V", "V", "V", "V", "V", "V", "V", "C", "C", "C", "C", "C", "C", "C", "C", "C", "C", "C", "C", "V", "V", "V", "V", "V", "V", "V", "V", "V", "V", "V", "V", "Al", "Al", "Al", "Al", "Al", "Al", "Al", "Al", "Al", "Al", "Al", "Al", "V", "V", "V", "V", "V", "V", "V", "V", "V", "V", "V", "V", "C", "C", "C", "C", "C", "C", "C", "C", "C", "C", "C", "C", "V", "V", "V", "V", "V", "V", "V", "V", "V", "V", "V", "V", "Li", "Li", "Li", "Li", "Li", "Li", "Li", "Li", "Li", "Li", "Li", "Li", "Li", "Li", "Li", "Li", "Li", "Li", "Li", "Li", "Li", "Li", "Li", "Li", "Li", "Li", "Li", "Li", "Li", "Li", "Li", "Li", "Li", "Li", "Li", "Li", "Li", "Li", "Li", "Li"], "positions_angstrom": [[-14.399, 1.662, 5.5], [-15.839, 4.156, 5.5], [-11.519, 1.662, 5.5], [-12.959, 4.156, 5.5], [-8.639, 1.662, 5.5], [-10.079, 4.156, 5.5], [-5.759, 1.662, 5.5], [-7.199, 4.156, 5.5], [-2.879, 1.662, 5.5], [-4.319, 4.156, 5.5], [-17.279, 1.662, 5.5], [-1.439, 4.156, 5.5], [-12.96, 0.832, 7.651], [-14.4, 3.326, 7.651], [-10.08, 0.832, 7.651], [-11.52, 3.326, 7.651], [-7.2, 0.832, 7.651], [-8.64, 3.326, 7.651], [-4.32, 0.832, 7.651], [-5.76, 3.326, 7.651], [-1.44, 0.832, 7.651], [-2.88, 3.326, 7.651], [-15.84, 0.832, 7.651], [-0.0, 3.326, 7.651], [-14.4, 4.988, 8.779], [-15.84, 2.494, 8.779], [-11.52, 4.988, 8.779], [-12.96, 2.494, 8.779], [-8.64, 4.988, 8.779], [-10.08, 2.494, 8.779], [-5.76, 4.988, 8.779], [-7.2, 2.494, 8.779], [-2.88, 4.988, 8.779], [-4.32, 2.494, 8.779], [-0.0, 4.988, 8.779], [-1.44, 2.494, 8.779], [-14.4, 1.663, 9.905], [-15.84, 4.157, 9.905], [-11.52, 1.663, 9.905], [-12.96, 4.157, 9.905], [-8.64, 1.663, 9.905], [-10.08, 4.157, 9.905], [-5.76, 1.663, 9.905], [-7.2, 4.157, 9.905], [-2.88, 1.663, 9.905], [-4.32, 4.157, 9.905], [0.0, 1.663, 9.905], [-1.44, 4.157, 9.905], [-12.955, 0.824, 12.053], [-14.398, 3.313, 12.052], [-10.07, 0.836, 12.056], [-11.511, 3.325, 12.054], [-7.197, 0.842, 12.059], [-8.632, 3.334, 12.058], [-4.328, 0.839, 12.057], [-5.763, 3.335, 12.059], [-1.447, 0.829, 12.053], [-2.889, 3.329, 12.055], [-15.84, 0.818, 12.052], [-0.003, 3.317, 12.053], [-14.401, 1.632, 14.208], [-15.838, 4.126, 14.208], [-11.518, 1.659, 14.205], [-12.961, 4.137, 14.205], [-8.634, 1.688, 14.218], [-10.074, 4.169, 14.21], [-5.762, 1.694, 14.222], [-7.198, 4.189, 14.222], [-2.885, 1.672, 14.208], [-4.325, 4.18, 14.216], [0.002, 1.64, 14.205], [-1.441, 4.15, 14.204], [-14.398, 4.948, 15.348], [-15.84, 2.453, 15.348], [-11.516, 4.981, 15.339], [-12.958, 2.466, 15.342], [-8.638, 5.02, 15.357], [-10.077, 2.509, 15.346], [-5.76, 5.028, 15.364], [-7.199, 2.534, 15.365], [-2.882, 4.999, 15.345], [-4.321, 2.523, 15.354], [-0.0, 4.958, 15.342], [-1.442, 2.483, 15.338], [-12.958, 0.792, 16.421], [-14.398, 3.269, 16.426], [-10.089, 0.85, 16.431], [-11.525, 3.315, 16.42], [-7.202, 0.881, 16.453], [-8.649, 3.366, 16.444], [-4.309, 0.869, 16.441], [-5.755, 3.375, 16.451], [-1.435, 0.816, 16.418], [-2.871, 3.338, 16.428], [-15.841, 0.773, 16.427], [-0.002, 3.282, 16.422], [-3.969, -0.614, 18.879], [-5.626, 1.835, 18.877], [-7.291, -0.663, 18.878], [-8.951, 1.871, 18.877], [-10.662, -0.533, 18.888], [-12.44, 2.086, 18.889], [-14.205, -0.332, 18.882], [-15.975, 2.169, 18.883], [-17.742, -0.393, 18.889], [-2.222, 1.987, 18.89], [-2.178, -0.27, 21.458], [-3.9, 2.214, 21.474], [-5.606, -0.286, 21.475], [-7.305, 2.208, 21.472], [-9.007, -0.282, 21.478], [-10.728, 2.222, 21.46], [-12.469, -0.26, 21.458], [-14.218, 2.245, 21.463], [-15.966, -0.248, 21.463], [-17.713, 2.237, 21.462], [-3.861, -0.084, 23.931], [-5.589, 2.41, 23.931], [-7.317, -0.084, 23.931], [-9.045, 2.41, 23.931], [-10.773, -0.084, 23.931], [-12.501, 2.41, 23.931], [-14.229, -0.084, 23.931], [-15.957, 2.41, 23.931], [-17.685, -0.084, 23.931], [-2.133, 2.41, 23.931], [-2.133, -0.084, 26.388], [-3.861, 2.41, 26.388], [-5.589, -0.084, 26.388], [-7.317, 2.41, 26.388], [-9.045, -0.084, 26.388], [-10.773, 2.41, 26.388], [-12.501, -0.084, 26.388], [-14.229, 2.41, 26.388], [-15.956, -0.084, 26.388], [-17.684, 2.41, 26.388]]}, "work_of_adhesion_is_capped": "The calculated work to part is larger than the metal's own work of cohesion, so the work of adhesion is the latter. The work to part is the interface's, and a margin of under about 0.1 J/m² doesn't settle which would break first.", "run_times": ["search of a film's placings with PET-MAD (136 atoms): 66 s on 16 vCPUs (AMD EPYC).", "r²SCAN+rVV10 relaxation of a slab, 5 runs (40 to 136 atoms): 36 to 221 s each on 16 vCPUs (AMD EPYC, Intel Xeon)."]}